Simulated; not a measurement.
{"series": "AlN with 8 Mg on cation sites and 8 Ti on cation sites, in a cell of 48 formula units, as a film", "what_changes": "the strain", "about": "These values are gathered from the members' own records, and the series may have further members that aren't given here. A pair of members is compared in the methods that have both. The methods disagree on it if two put it in opposite orders, each by more than any stated margin, and it's otherwise too close to tell if one is within that margin. Signs are counted likewise. A percentage is null where the mean size is within the margin. Agreement between methods doesn't show that they're right.", "quantities": [{"quantity": "the wurtzite phase's gap, in eV", "methods_and_checks": ["DFT, from structures that the learned potential PET-MAD proposed. Each semilocal functional has its own relaxations, and any other method is a single point on those of r²SCAN+rVV10. A film is a bulk cell, strained from its own composition's stress-free wurtzite phase. The gap counts a defect's level. The nearest checks against measurements follow. The HSE06 gap, against AlScN, AlBN, AlYN and ZnMgO films: 12% off on 13 values (mark 10%); the changes are 39% off; 7 of 8 go the right way. This missed our marks."], "members": [{"member": "-3%", "r²SCAN+rVV10": 1.7, "r²SCAN": 1.71, "PBEsol": 1.44, "LDA": 1.42, "HSE06": 2.6}, {"member": "-2%", "r²SCAN+rVV10": 1.75, "r²SCAN": 1.75, "PBEsol": 1.49, "LDA": 1.47, "HSE06": 2.66}, {"member": "-1%", "r²SCAN+rVV10": 1.79, "r²SCAN": 1.79, "PBEsol": 1.53, "LDA": 1.51, "HSE06": 2.7}, {"member": "0%", "r²SCAN+rVV10": 1.82, "r²SCAN": 1.82, "PBEsol": 1.56, "LDA": 1.54, "HSE06": 2.74}, {"member": "1%", "r²SCAN+rVV10": 1.82, "r²SCAN": 1.83, "PBEsol": 1.57, "LDA": 1.54, "HSE06": 2.75}, {"member": "2%", "r²SCAN+rVV10": 1.79, "r²SCAN": 1.79, "PBEsol": 1.54, "LDA": 1.5, "HSE06": 2.71}, {"member": "3%", "r²SCAN+rVV10": 1.74, "r²SCAN": 1.76, "PBEsol": 1.48, "LDA": 1.43, "HSE06": 2.67}], "agreement": {"margin": 0.03, "all methods": {"on_each_member's_sign": {"agree": 7, "disagree": 0}, "on_each_pair's_order": {"agree": 10, "disagree": 0, "too_close_to_tell": 11}}, "r²SCAN against r²SCAN+rVV10": {"on_each_member's_sign": {"agree": 7, "disagree": 0}, "on_each_pair's_order": {"agree": 12, "disagree": 0, "too_close_to_tell": 9}, "mean_difference": 0.00571, "mean_absolute_difference_as_percent_of_the_mean_size": 0.3, "mean_absolute_difference_in_changes_between_members_as_percent_of_their_mean_size": 16.1}, "PBEsol against r²SCAN+rVV10": {"on_each_member's_sign": {"agree": 7, "disagree": 0}, "on_each_pair's_order": {"agree": 14, "disagree": 0, "too_close_to_tell": 7}, "mean_difference": -0.257, "mean_absolute_difference_as_percent_of_the_mean_size": 14.5, "mean_absolute_difference_in_changes_between_members_as_percent_of_their_mean_size": 8.9}, "LDA against r²SCAN+rVV10": {"on_each_member's_sign": {"agree": 7, "disagree": 0}, "on_each_pair's_order": {"agree": 12, "disagree": 0, "too_close_to_tell": 9}, "mean_difference": -0.286, "mean_absolute_difference_as_percent_of_the_mean_size": 16.1, "mean_absolute_difference_in_changes_between_members_as_percent_of_their_mean_size": 19.6}, "HSE06 against r²SCAN+rVV10": {"on_each_member's_sign": {"agree": 7, "disagree": 0}, "on_each_pair's_order": {"agree": 13, "disagree": 0, "too_close_to_tell": 8}, "mean_difference": 0.917, "mean_absolute_difference_as_percent_of_the_mean_size": 51.7, "mean_absolute_difference_in_changes_between_members_as_percent_of_their_mean_size": 25.0}}}, {"quantity": "the barrier to uniform reversal by the layered hexagonal structure, in meV per formula unit", "methods_and_checks": ["DFT, from structures that the learned potential PET-MAD proposed. Each semilocal functional has its own relaxations, and any other method is a single point on those of r²SCAN+rVV10. A film is a bulk cell, strained from its own composition's stress-free wurtzite phase. A barrier is its top over the starting state, so it leaves out the larger climb from any lower structure on the way. Barriers have no measured values. The nearest checks against measurements follow, for r²SCAN+rVV10. The steepest slope of a uniform reversal's energy against its polarisation, in stress-free cells, against alloy films' coercive fields: 4.0 times as large on 9 values (mark 50%). This missed our marks. In clamped AlScN it's 6 times. Films switch by nuclei and moving walls. That slope's relative changes, against those of coercive fields: the changes are 39% off; 12 of 14 go the right way. This met our marks."], "members": [{"member": "-3%", "r²SCAN+rVV10": 499.5, "r²SCAN": 503.5, "PBEsol": 460.6, "LDA": 465.2, "HSE06": 495.0}, {"member": "-2%", "r²SCAN+rVV10": 409.6, "r²SCAN": 415.7, "PBEsol": 372.3, "LDA": 372.8, "HSE06": 407.0}, {"member": "-1%", "r²SCAN+rVV10": 327.6, "r²SCAN": 335.3, "PBEsol": 292.2, "LDA": 289.2, "HSE06": 326.7}, {"member": "0%", "r²SCAN+rVV10": 253.0, "r²SCAN": 262.0, "PBEsol": 220.0, "LDA": 214.0, "HSE06": 253.6}, {"member": "1%", "r²SCAN+rVV10": 185.3, "r²SCAN": 195.1, "PBEsol": 154.9, "LDA": 146.4, "HSE06": 186.9}, {"member": "2%", "r²SCAN+rVV10": 123.7, "r²SCAN": 134.0, "PBEsol": 96.4, "LDA": 86.1, "HSE06": 126.2}, {"member": "3%", "r²SCAN+rVV10": 68.3, "r²SCAN": 78.6, "PBEsol": 44.9, "LDA": 34.6, "HSE06": 71.3}], "agreement": {"margin": 2.0, "all methods": {"on_each_member's_sign": {"agree": 7, "disagree": 0}, "on_each_pair's_order": {"agree": 21, "disagree": 0}}, "r²SCAN against r²SCAN+rVV10": {"on_each_member's_sign": {"agree": 7, "disagree": 0}, "on_each_pair's_order": {"agree": 21, "disagree": 0}, "mean_difference": 8.17, "mean_absolute_difference_as_percent_of_the_mean_size": 3.1, "mean_absolute_difference_in_changes_between_members_as_percent_of_their_mean_size": 1.5}, "PBEsol against r²SCAN+rVV10": {"on_each_member's_sign": {"agree": 7, "disagree": 0}, "on_each_pair's_order": {"agree": 21, "disagree": 0}, "mean_difference": -32.2, "mean_absolute_difference_as_percent_of_the_mean_size": 12.1, "mean_absolute_difference_in_changes_between_members_as_percent_of_their_mean_size": 3.6}, "LDA against r²SCAN+rVV10": {"on_each_member's_sign": {"agree": 7, "disagree": 0}, "on_each_pair's_order": {"agree": 21, "disagree": 0}, "mean_difference": -37.0, "mean_absolute_difference_as_percent_of_the_mean_size": 13.9, "mean_absolute_difference_in_changes_between_members_as_percent_of_their_mean_size": 1.3}, "HSE06 against r²SCAN+rVV10": {"on_each_member's_sign": {"agree": 7, "disagree": 0}, "on_each_pair's_order": {"agree": 21, "disagree": 0}, "mean_difference": -0.0429, "mean_absolute_difference_as_percent_of_the_mean_size": 0.8, "mean_absolute_difference_in_changes_between_members_as_percent_of_their_mean_size": 1.8}}}, {"quantity": "the barrier on the lowest free path found, in meV per formula unit", "methods_and_checks": ["DFT, from structures that the learned potential PET-MAD proposed. Each semilocal functional has its own relaxations, and any other method is a single point on those of r²SCAN+rVV10. A film is a bulk cell, strained from its own composition's stress-free wurtzite phase. A barrier is its top over the starting state, so it leaves out the larger climb from any lower structure on the way. On a free path the rows of atoms needn't reverse in step, so its barrier depends on the cell's size. The main method is r²SCAN+rVV10. The other methods have only the saddle that is highest in the main one. Barriers have no measured values. The nearest checks against measurements follow, for r²SCAN+rVV10. The steepest slope of a uniform reversal's energy against its polarisation, in stress-free cells, against alloy films' coercive fields: 4.0 times as large on 9 values (mark 50%). This missed our marks. In clamped AlScN it's 6 times. Films switch by nuclei and moving walls. That slope's relative changes, against those of coercive fields: the changes are 39% off; 12 of 14 go the right way. This met our marks."], "members": [{"member": "-3%", "r²SCAN+rVV10": 83.6, "r²SCAN": 80.3, "PBEsol": 80.0, "LDA": 83.0, "HSE06": 79.2}, {"member": "-2%", "r²SCAN+rVV10": 79.6, "r²SCAN": 76.4, "PBEsol": 77.5, "LDA": 80.8, "HSE06": 76.6}, {"member": "-1%", "r²SCAN+rVV10": 74.2, "r²SCAN": 71.8, "PBEsol": 70.2, "LDA": 72.9, "HSE06": 70.8}, {"member": "0%", "r²SCAN+rVV10": 68.6, "r²SCAN": 66.7, "PBEsol": 64.5, "LDA": 66.8, "HSE06": 65.9}, {"member": "1%", "r²SCAN+rVV10": 65.0, "r²SCAN": 62.4, "PBEsol": 61.9, "LDA": 64.3, "HSE06": 61.5}, {"member": "2%", "note": "Its own record lists a doubt. In r²SCAN no saddle was found near the free path's top, so it has no value there.", "r²SCAN+rVV10": 60.8, "PBEsol": 57.3, "LDA": 58.5, "HSE06": 58.4}, {"member": "3%", "note": "Its own record lists a doubt. In PBEsol no saddle was found near the free path's top, so it has no value there.", "r²SCAN+rVV10": 55.0, "r²SCAN": 55.5, "LDA": 37.3, "HSE06": 54.5}], "agreement": {"margin": 2.0, "all methods": {"on_each_member's_sign": {"agree": 7, "disagree": 0}, "on_each_pair's_order": {"agree": 21, "disagree": 0}}, "LDA against r²SCAN+rVV10": {"on_each_member's_sign": {"agree": 7, "disagree": 0}, "on_each_pair's_order": {"agree": 21, "disagree": 0}, "mean_difference": -3.31, "mean_absolute_difference_as_percent_of_the_mean_size": 5.3, "mean_absolute_difference_in_changes_between_members_as_percent_of_their_mean_size": 46.2}, "HSE06 against r²SCAN+rVV10": {"on_each_member's_sign": {"agree": 7, "disagree": 0}, "on_each_pair's_order": {"agree": 21, "disagree": 0}, "mean_difference": -2.84, "mean_absolute_difference_as_percent_of_the_mean_size": 4.1, "mean_absolute_difference_in_changes_between_members_as_percent_of_their_mean_size": 11.0}, "r²SCAN against r²SCAN+rVV10": {"on_each_member's_sign": {"agree": 6, "disagree": 0}, "on_each_pair's_order": {"agree": 15, "disagree": 0}, "mean_difference": -2.15, "mean_absolute_difference_as_percent_of_the_mean_size": 3.3, "mean_absolute_difference_in_changes_between_members_as_percent_of_their_mean_size": 12.0}, "PBEsol against r²SCAN+rVV10": {"on_each_member's_sign": {"agree": 6, "disagree": 0}, "on_each_pair's_order": {"agree": 15, "disagree": 0}, "mean_difference": -3.4, "mean_absolute_difference_as_percent_of_the_mean_size": 4.7, "mean_absolute_difference_in_changes_between_members_as_percent_of_their_mean_size": 7.8}}}, {"quantity": "the polarisation that reverses by the layered hexagonal structure, in μC/cm²", "methods_and_checks": ["DFT, from structures that the learned potential PET-MAD proposed. Each semilocal functional has its own relaxations, and any other method is a single point on those of r²SCAN+rVV10. A film is a bulk cell, strained from its own composition's stress-free wurtzite phase. The nearest checks against measurements follow, for r²SCAN+rVV10. The polarisation, against the remanent one of AlScN, AlBN, AlYN, AlGdN, GaScN and ZnMgO films: 7% off on 15 values (mark 10%); the changes are 37% off; 6 of 6 go the right way. This met our marks."], "members": [{"member": "-3%", "r²SCAN+rVV10": 140.3, "r²SCAN": 139.9, "PBEsol": 139.6, "LDA": 141.8}, {"member": "-2%", "r²SCAN+rVV10": 135.1, "r²SCAN": 134.8, "PBEsol": 134.2, "LDA": 136.2}, {"member": "-1%", "r²SCAN+rVV10": 129.8, "r²SCAN": 129.7, "PBEsol": 128.8, "LDA": 130.6}, {"member": "0%", "r²SCAN+rVV10": 124.4, "r²SCAN": 124.5, "PBEsol": 123.2, "LDA": 124.7}, {"member": "1%", "r²SCAN+rVV10": 118.8, "r²SCAN": 119.0, "PBEsol": 117.2, "LDA": 118.3}, {"member": "2%", "r²SCAN+rVV10": 112.6, "r²SCAN": 113.2, "PBEsol": 110.6, "LDA": 111.0}, {"member": "3%", "r²SCAN+rVV10": 105.5, "r²SCAN": 106.6, "PBEsol": 102.4, "LDA": 101.7}], "agreement": {"margin": 0.3, "all methods": {"on_each_member's_sign": {"agree": 7, "disagree": 0}, "on_each_pair's_order": {"agree": 21, "disagree": 0}}, "r²SCAN against r²SCAN+rVV10": {"on_each_member's_sign": {"agree": 7, "disagree": 0}, "on_each_pair's_order": {"agree": 21, "disagree": 0}, "mean_difference": 0.171, "mean_absolute_difference_as_percent_of_the_mean_size": 0.3, "mean_absolute_difference_in_changes_between_members_as_percent_of_their_mean_size": 4.1}, "PBEsol against r²SCAN+rVV10": {"on_each_member's_sign": {"agree": 7, "disagree": 0}, "on_each_pair's_order": {"agree": 21, "disagree": 0}, "mean_difference": -1.5, "mean_absolute_difference_as_percent_of_the_mean_size": 1.2, "mean_absolute_difference_in_changes_between_members_as_percent_of_their_mean_size": 6.2}, "LDA against r²SCAN+rVV10": {"on_each_member's_sign": {"agree": 7, "disagree": 0}, "on_each_pair's_order": {"agree": 21, "disagree": 0}, "mean_difference": -0.314, "mean_absolute_difference_as_percent_of_the_mean_size": 1.1, "mean_absolute_difference_in_changes_between_members_as_percent_of_their_mean_size": 14.1}}}]}